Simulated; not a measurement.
{"formula": "Cu2ZrF8", "space_group": "I222", "property": "surface energy and band edges", "of": {"face": "(0 0 1)", "termination": "2 F, with Cu at 1.31 Å and 2 F at 2.59 Å beneath it as cut"}, "method": {"name": "r²SCAN on a slab, with HSE06 for the band edges that are marked so", "program": "dft", "known_error": "Magnets with a gap are untested, and on ten faces of other crystals ionisation energies were on average 0.8 eV too low in r²SCAN and 0.4 eV off in HSE06, and up to 1.7 and 1.1 too low."}, "notes": ["The slab was started in the crystal's magnetic order, and no other was tried at the face.", "The moments are sizes, for each element's outermost atoms, however deep those lie. Each is within a sphere whose radius is about 0.4 of its atom's shortest bond, so a change in that bond at the face changes the value by that alone.", "The cut isn't flat, but goes round some atoms.", "The cut breaks 14.3 Zr–F (2.12 Å) bonds per nm², besides 14.3 Cu–F (2.60 Å) contacts, for the two new faces together.", "The slab's atoms weren't shaken in DFT, so any distortion that orders the orbitals at the face may have been missed. In our tests with a U on six faces whose ions have a choice of orbitals, shaking lowered two surface energies, by 12 and 23%.", "The slab is bare and stoichiometric. A learned potential (PET-OMat) chose its cut and starting positions, from which r²SCAN relaxed it, with its middle held. A reconstruction may have been missed.", "The remaining notes are on the crystal's structure and ground state.", "r²SCAN can choose the wrong magnetic order, or give one to a crystal that really has none."], "caution": "Some of these results are doubtful; see the notes after them.", "structure": {"cell": {"a": 5.18, "b": 5.412, "c": 9.886}, "sites": [["Cu", "4i", 0, 0, 0.268], ["Zr", "2b", 0.5, 0, 0], ["F", "8k", 0.1699, 0.1974, 0.6022], ["F", "8k", 0.2202, 0.1417, 0.8642]], "relaxed_in": "r²SCAN", "starting_structure": "a calculated one from the Alexandria database", "slab": {"atoms": 66, "thickness_A": 29.7, "surface_cell": {"a": 5.18, "b": 5.41, "gamma": 90.0}}}, "values": {"surface_energy_J_per_m2": 0.56, "ionisation_energy_eV": 7.86, "electron_affinity_eV": 5.76, "ionisation_energy_hse06_eV": 9.77, "electron_affinity_hse06_eV": 4.33, "gap_at_face_eV": 2.09, "tensile_surface_stress_averaged_over_directions_N_per_m": 0.0, "outer_atoms_move_out_from_slab_middle_A": {"F": -2.63}, "moment_within_spheres_of_topmost_atoms_μB": {"Cu": 0.75}, "their_moment_within_spheres_in_the_crystal_μB": {"Cu": 0.77}}, "ground_state": {"method": "r²SCAN", "program": "dft", "energy_above_hull_meV_per_atom": 38, "magnetic_order": "antiferromagnetic"}, "notes_on_the_results": {"notes": ["Relaxing forms new Zr–F bonds of 2.10 Å in place of severed ones.", "It moves F atoms by up to 2.7 Å, so the values are of a face that has rearranged, and may no longer end as it was cut.", "Another cut of this face gives 0.56 J/m².", "The remaining notes are on the crystal's structure and ground state.", "Without a U, the gap in r²SCAN of a compound with moments on an open d shell can be several times too narrow."]}, "run_times": {"this_property": ["The learned potential PET-OMat, first guess at the structure, which DFT may not use (22 atoms): 9 s on 4 vCPUs (AMD EPYC).", "The learned potential PET-OMat, screening and relaxations of candidate slabs, 4 runs: from 2.1 min (at most 96 atoms, 1 face) to 5.8 min (at most 96 atoms, 11 faces) on 16 vCPUs, summing to 14 min.", "r²SCAN relaxation in a fixed cell, 10 runs (spin-polarised, cell with vacuum): from 44 s (44 atoms, 12 k-points, 6 steps) to 4.5 min (132 atoms, 4 k-points, 9 steps) on 16 vCPUs (AMD EPYC), summing to 21 min.", "r²SCAN single point, 15 runs (spin-polarised, cell with vacuum): from 15 s (44 atoms, 9 k-points) to 3.0 min (132 atoms, 8 k-points) on 16 vCPUs (AMD EPYC), summing to 14 min.", "r²SCAN single point, 3 runs (22 atoms, spin-polarised): from 34 s to 43 s (both of those: 48 k-points) on 4 vCPUs (AMD EPYC), summing to 1.9 min.", "r²SCAN single point with band energies, 5 runs (spin-polarised, cell with vacuum): from 99 s (66 atoms, 16 k-points, bands at 28 k-points) to 5.1 min (132 atoms, 8 k-points, bands at 13 k-points) on 16 vCPUs (AMD EPYC), summing to 18 min.", "r²SCAN single point with band energies (22 atoms, 32 k-points, bands at 1 k-point, spin-polarised): 28 s on 4 vCPUs (AMD EPYC).", "HSE06 single point with band energies (22 atoms, 32 k-points, bands at 1 k-point, spin-polarised): 56 s on 16 vCPUs (AMD EPYC).", "HSE06 single point, 5 runs (spin-polarised, cell with vacuum): from 2.5 min (44 atoms, 9 k-points) to 6.5 min (88 atoms, 3 k-points) on 16 vCPUs (AMD EPYC), summing to 23 min.", "Together these used 24 vCPU-hours.", "These runs were for 5 cuts of its faces together."]}}